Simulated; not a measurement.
{"formula": "Pb(OH)I", "space_group": "Pnma", "property": "spin–orbit splittings at the band edges", "method": {"name": "r²SCAN with spin–orbit coupling", "program": "dft", "known_error": "In our tests on 11 semiconductors with no atom heavier than tellurium, r²SCAN's split-off energies were typically 5% under the measured ones (in Carrier and Wei, arXiv:cond-mat/0403409), while its gaps are usually too narrow, and its spin splittings have had only one test against measurement (Sakano et al., arXiv:1205.3005)."}, "notes": ["The bands, and so the gap, were made self-consistent with spin–orbit coupling, with no atom moved.", "The crystal has an inversion, which with time reversal keeps every level twofold, so no band's spins are split.", "Coordinates of k are in the reciprocal axes of the conventional cell.", "The remaining notes are on the crystal's structure and ground state.", "The gap in r²SCAN is typically 20 to 30% too narrow, by our tests.", "With spin–orbit coupling a gap in r²SCAN is usually too narrow, so it needn't be nearer the real one than the gap without."], "structure": {"cell": {"a": 7.915, "b": 4.233, "c": 10.557}, "sites": [["Pb", "4c", 0.1803, 0.25, 0.0794], ["O", "4c", 0.3858, 0.25, 0.4656], ["H", "4c", 0.3146, 0.25, 0.3911], ["I", "4c", 0.4483, 0.25, 0.8189]], "relaxed_in": "r²SCAN", "starting_structure": "a measured one from the Crystallography Open Database"}, "values": {"r²SCAN_gap_without_the_coupling_eV": 3.24, "r²SCAN_gap_with_the_coupling_eV": 2.63, "valence_top_at": "Γ", "conduction_bottom_at": "near k = (0.29, 0.29, 0)", "valence_spin_splitting_meV": 0, "valence_spin_splitting_coefficient_α_eV_Å": 0, "conduction_spin_splitting_meV": 0, "conduction_spin_splitting_coefficient_α_eV_Å": 0}, "ground_state": {"method": "r²SCAN", "program": "dft", "energy_above_hull_meV_per_atom": 0, "magnetic_order": "none"}, "notes_on_the_results": {"notes": ["Without the coupling, neither edge is a threefold level that lies clear of the other bands, so no split-off energy is given."]}, "run_times": {"this_property": ["r²SCAN+SOC single point with band energies (16 atoms, 36 k-points, with a search for the band edges over many further k-points): 14 s on 16 vCPUs (AMD EPYC)."]}}